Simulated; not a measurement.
{"formula": "ZrMoSi", "space_group": "Pnma", "property": "relaxed structure and formation energy", "method": {"name": "r²SCAN", "program": "dft", "known_error": "On alloys and other crystals with few anions or none in our tests, it missed measured formation enthalpies by 0.05 eV per atom and volumes by 1.5% on average."}, "notes": ["A learned potential took the relaxation's first steps, and DFT finished it. No distortion of lower symmetry was looked for, except any that an order of spins or orbitals brings, so the crystal may be unstable against one.", "The hull is built from a list of measured and predicted phases of these elements, in the same method. Most of those were relaxed by a learned potential and then loosely by DFT, which in a few left the potential's cell as it was.", "In our tests the cohesive energies of 22 transition metals missed by 0.4 eV per atom on average, and a compound carries its elements' errors in proportion.", "The states at the Fermi level are averaged over about 0.1 eV.", "The formation energy is relative to ω-Zr (lower in r²SCAN than its usual form), bcc Mo and diamond Si.", "Our list of phases has no other structure of this formula, so none was compared."], "values": {"formation_energy_eV_per_atom": -0.762, "energy_above_hull_meV_per_atom": 0, "cohesive_energy_eV_per_atom": 6.09, "band_gap_eV": 0.0, "states_at_fermi_level_per_eV_per_atom": 0.42, "unenhanced_sommerfeld_coefficient_mJ_per_K2_per_mol_of_atoms": 0.98, "density_g_per_cm3": 7.07, "volume_Å3_per_atom": 16.86, "magnetic_order": "none", "dimensions_of_bonding": 3, "is_polar": false, "nearest_neighbours_Å": {"Mo–Si": 2.52, "Zr–Si": 2.75}, "neighbours": {"Zr": "5 Si (2 at 2.75, 2 at 2.76 and 1 at 2.92 Å), 6 Mo at 3.01 to 3.44 Å and 4 Zr (2 at 3.33 and 2 at 3.53 Å)", "Mo": "4 Si (2 at 2.52, 1 at 2.63 and 1 at 2.68 Å), 2 Mo at 2.73 Å and 6 Zr at 3.01 to 3.44 Å", "Si": "4 Mo (2 at 2.52, 1 at 2.63 and 1 at 2.68 Å) and 5 Zr (2 at 2.75, 2 at 2.76 and 1 at 2.92 Å)"}, "shortest_distances_of_other_pairs_Å": {"Si–Si": 3.53}, "lowest_mixture_of_other_formulas": [{"formula": "Zr2MoSi2", "space_group": "P4/mbm", "share_of_atoms": 0.833, "formation_energy_eV_per_atom": -0.842, "structure_is_from": "Alexandria"}, {"formula": "Mo", "share_of_atoms": 0.167}], "energy_above_that_mixture_meV_per_atom": -61}, "structure": {"cell": {"a": 6.979, "b": 3.526, "c": 8.219}, "sites": [["Zr", "4c", 0.0432, 0.25, 0.1679], ["Mo", "4c", 0.131, 0.25, 0.561], ["Si", "4c", 0.2569, 0.25, 0.8631]], "relaxed_in": "r²SCAN", "before_relaxation": {"source": "a calculated one from the Materials Project", "space_group": "Pnma", "cell": {"a": 6.988, "b": 3.525, "c": 8.219}, "sites": [["Zr", "4c", 0.043, 0.25, 0.168], ["Mo", "4c", 0.1312, 0.25, 0.561], ["Si", "4c", 0.2571, 0.25, 0.8631]]}}, "notes_on_the_results": {"notes": ["The relaxed crystal is itself among the listed phases, one from the Materials Project, and the Materials Project or the COD lists a sample in its space group.", "No lower state came from starting with parallel spins."]}, "run_times": {"relaxation_and_ground_state": ["r²SCAN single point, 5 runs (12 atoms): from 6 s (168 k-points, light settings) to 30 s (168 k-points, spin-polarised, light settings) on 4 vCPUs (AMD EPYC), summing to 88 s.", "r²SCAN relaxation (12 atoms, 192 k-points, 8 steps): 20 s on 16 vCPUs (AMD EPYC).", "r²SCAN single point with band energies (12 atoms, 216 k-points, bands at 204 k-points): 11 s on 16 vCPUs (AMD EPYC).", "Together these used 14 vCPU-minutes."]}}